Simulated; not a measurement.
{"formula": "La2Fe5C4", "space_group": "Fmmm", "property": "electric field gradients and quadrupole couplings", "method": {"name": "r²SCAN", "program": "dft", "known_error": "In our tests on 74 crystals, none a known magnet or with a U, 83 quadrupole couplings lay typically 10% from the measured ones, but small ones can be far off, and in four salts with nearly degenerate d orbitals Fe's Mössbauer splittings were mostly 1.6 to 3 times too large."}, "notes": ["The gradients are for atoms at rest. Vzz is the tensor's principal value of largest size. A coupling is the size of eQVzz/h, for the isotope's tabulated quadrupole moment Q (Stone, IAEA, INDC(NDS)-0833, 2021). A site's number counts its element's sites in the structure's order.", "The gradients are those of the magnetic state, whose order, uneven filling of the orbitals or slight distortion can give a site a gradient or an asymmetry that the structure's symmetry forbids. Where it makes a site's atoms differ, the largest is given. An NQR line leaves out the hyperfine field of that order, which would split it.", "The remaining notes are on the crystal's structure and ground state.", "r²SCAN puts the magnetic metals Cr, Fe and Co too low in energy beside many of their compounds, so one that has been made can seem unstable, most of all where that element is among its competing phases.", "r²SCAN can give a metal moments that are too large, or that the real one lacks, and can choose the wrong order."], "caution": "Some of these results are doubtful; see the notes after them.", "structure": {"cell": {"a": 4.944, "b": 10.214, "c": 10.258}, "sites": [["La", "8i", 0, 0, 0.349], ["Fe", "4a", 0, 0, 0], ["Fe", "8e", 0.25, 0.25, 0], ["Fe", "8f", 0.25, 0.25, 0.25], ["C", "16m", 0, 0.1586, 0.1323]], "relaxed_in": "r²SCAN", "starting_structure": "a calculated one from the Alexandria database"}, "values": {"sites": {"La": {"Vzz_1e21_V_per_m2": -19.2, "asymmetry": 0.8, "Vzz_axis": "along b", "isotope": "139La", "quadrupole_coupling_size_MHz": 95.5, "highest_NQR_line_MHz": 19.0}, "Fe1": {"Vzz_1e21_V_per_m2": 3.73, "asymmetry": 0.03}, "Fe2": {"Vzz_1e21_V_per_m2": -5.14, "asymmetry": 0.61}, "Fe3": {"Vzz_1e21_V_per_m2": 0.24, "asymmetry": 0.65}, "C": {"Vzz_1e21_V_per_m2": 0.75, "asymmetry": 0.16}}}, "ground_state": {"method": "r²SCAN", "program": "dft", "energy_above_hull_meV_per_atom": 223, "magnetic_order": "ferrimagnetic"}, "notes_on_the_results": {"notes": ["At Fe1, Fe2, Fe3 and C, a coarser mesh of k-points may change the gradient by up to a quarter, or by 0.04 × 10²¹ V/m² where it is small.", "Where the asymmetry is near 1, Vzz's sign and axis say little."]}, "run_times": {"this_property": ["r²SCAN single point with electric field gradients, 2 runs (11 atoms, spin-polarised): 43 s (768 k-points) and 97 s (1,920 k-points) on 16 vCPUs (AMD EPYC)."]}}